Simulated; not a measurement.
{"formula": "BiSBr", "space_group": "Pnma", "property": "the gap and the moments in HISS, a hybrid with two range separations", "method": {"name": "a middle-range hybrid, starting from the crystal as relaxed in r²SCAN+rVV10", "program": "dft", "run_in": "HISS", "in_general": "HISS has exact exchange only at middle range (Lucero et al., 2012). Spin–orbit coupling and zero-point motion are left out. Allowing for those, in our tests it usually beat HSE06 in main-group semiconductors above 1.5 eV (tetrahedral ones mostly within 0.3), copper and silver halides, and wide-gap ionic crystals, though there it stays too narrow. Narrower gaps were too wide, and transition-metal oxides' by up to 3 eV. The DFT code gives the levels and the moments, and our own scripts find the band edges among them.", "caveats": ["Spin–orbit coupling, which is left out, may narrow this gap. In our tests on 266 insulators with bismuth, pooled over methods from PBE and r²SCAN to hybrids and G₀W₀, it took 0.45 eV off the gap in the median, and up to 1.7.", "The authors of HISS fitted its three parameters partly to the band gaps of a small set of solids, and this crystal may have been among them."]}, "notes": ["The DFT code calculated the crystal as relaxed in r²SCAN+rVV10, with no atom moved, in HISS, which has exact exchange only at middle range, on PBE: at most 36%, where two electrons are 0.8 Å apart, and none where they meet or are far apart."], "values": {"band_gap_by_HISS_in_eV": 2.97, "excess_of_the_least_direct_gap_over_the_band_gap_by_HISS_in_eV": 0.16}, "structure": {"cell": {"a": 8.23, "b": 4.06, "c": 9.821}, "sites": [["Bi", "4c", 0.1366, 0.25, 0.132], ["S", "4c", 0.3344, 0.25, 0.4483], ["Br", "4c", 0.0106, 0.25, 0.6742]], "relaxed_in": "r²SCAN+rVV10", "starting_structure": "a calculated one from the Materials Project"}, "notes_on_the_results": {"notes": ["Band gap (HISS): 2.97 eV, indirect, from a point near k = (0, 0.19, 0) to a point near k = (0.22, 0, 0.36). The least direct gap is 3.13 eV, at Γ. Spin–orbit coupling, which is left out, may narrow this gap. In our tests on 266 insulators with bismuth, pooled over methods from PBE and r²SCAN to hybrids and G₀W₀, it took 0.45 eV off the gap in the median, and up to 1.7. r²SCAN+rVV10's own gap is 2.27 eV, and its least direct gap is 2.34 eV. Here k is in the reciprocal axes of the conventional cell."]}, "run_times": {"this_calculation": ["HISS single point with band energies (12 atoms, 32 k-points, bands at 5 k-points): 67 s on 16 vCPUs (AMD EPYC)."]}}